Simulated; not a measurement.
{"material": "amorphous SiO₂/largely crystalline HfO₂ with an oxide layer of 75% Cs and 25% Pb", "family": "dipole layers between amorphous silica and largely crystalline hafnia", "design": {"dopant": "Cs", "codopant": "Pb", "share": 25}, "added_cations_1e14_per_cm2": {"Cs": 5.44, "Pb": 1.81}, "method": "Learned potentials made this structure. NEP89 quenched the two films, and PET-MAD relaxed them, and then, with every mass set to 25 u, melted the middle of the stack at 5000 K, held it at 3200 K for 4.5 ps, cooled it to 1400 K in 9 ps and then to 100 K, and relaxed it. r²SCAN at 500 eV (PAW, Γ point, dipole correction) then relaxed it for up to 12 steps, towards 0.12 eV/Å. Atoms tagged 0 stayed where the potentials put them, and those tagged 2 moved as one body. The undoped stacks' and crystalline oxides' values were calculated beforehand in the DFT code, with the same PAW files. A threshold shift is the vacuum step of a blank, which is the same stack with a layer of HfO₂, less this stack's.", "check_against_measurements": "This method missed its check: for six elements, differences between mean shifts were 0.32 V off, where 0.25 was allowed and predicting no change gives 0.44. That supports a large change's direction, and not its size. The other quantities are unchecked. No measured shift was compared for Cs. No measured shift was compared for Pb.", "limits": "There is no silicon channel, gate metal or fixed charge, and the layer was put at the interface by hand. The potentials have no explicit long-range electrostatics. PET-MAD's energies favour large dipoles more than r²SCAN's do, so it probably exaggerates differences between layers. The slab's free faces can set its gap. The melt's height is fixed by an assumed volume for each oxide, which the added thickness mostly repeats.", "note": "This is one small glass. Its step scatters from glass to glass by 0.6 to 1.2 V, depending on the layer, so only the mean of many is a prediction. A state's shares are as the DFT code divides it among the atoms, and another division would give other shares.", "zero_of_the_shifts": "The blank only adds HfO₂ to HfO₂, which should shift nothing, yet its vacuum step lies 0.26 ± 0.05 V from that of the stack with no layer, for an unknown cause. So the zero of these shifts is unsure by about that much, and those from the blank were mostly more negative than the measured ones.", "threshold_shift_of_all_cells_V": {"mean": -2.036, "standard_error": 0.105, "cells": 127, "mean_from_the_stack_with_no_layer": -1.767}, "r2SCAN": {"vacuum_step_hafnia_less_silica_eV": 3.382, "slab_gap_eV": 1.693, "highest_filled_state_shares": {"Si": 0.0, "O": 0.93, "Hf": 0.06, "Cs": 0.0, "Pb": 0.01}, "lowest_empty_state_shares": {"Si": 0.25, "O": 0.7, "Hf": 0.0, "Cs": 0.04, "Pb": 0.0}, "threshold_shift_V": -3.778, "largest_force_left_eV_per_angstrom": 0.42, "dopants": {"Cs": {"effective_coordination_number": 4.66, "oxygen_bond_angstrom": 3.086, "share_of_its_oxygens_on_Si": 0.33, "share_of_its_oxygens_on_Hf": 0.67}, "Pb": {"effective_coordination_number": 2.99, "oxygen_bond_angstrom": 2.265, "share_of_its_oxygens_on_Si": 0.0, "share_of_its_oxygens_on_Hf": 1.0}}, "Si_O_Si_bridges": 47, "oxygens_on_one_Si": 2, "O_O_bonds": 0}, "structure_from_the_learned_potentials": {"cell_angstrom": [10.5, 10.5, 31.0], "elements": "Si O O Si Si Si Si O O Si Si O Si O O O O O O Si O O Si O O O O Si O Si O Si O O O O O O Si O O O Si O Si O Si Si O Si O Si Si O O Si O O O O O O O Si O Si O O O O O O O O O O Hf O O O O O O Hf Hf O Hf Hf Hf Hf O Hf O O Hf Hf Hf O O O O O O Hf Hf O O O O O O O Hf O O Hf O O O O O Hf O Hf O O O O O O O Hf O Hf O Hf Hf O O O Hf O Hf Hf Cs O O O O Cs Pb Cs Cs O Cs Cs Pb", "tags": "1110011111001010100011011001101010001010101110000111001010011011011101011112112112111111121112112111212211211121221112212111221212211211211122111111111111111", "positions_angstrom": [[0.595, 0.82, 12.995], [4.21, 4.269, 10.602], [3.369, 7.97, 11.497], [3.596, 3.694, 6.481], [5.059, 10.08, 8.301], [7.445, 4.688, 11.977], [1.982, 5.522, 13.822], [10.075, 10.219, 12.232], [1.797, 1.08, 11.883], [1.885, 7.294, 11.396], [6.963, 6.134, 8.068], [6.933, 4.547, 8.359], [10.025, 9.365, 10.852], [4.485, 0.013, 5.091], [5.961, 4.316, 12.596], [4.47, 0.942, 7.605], [1.118, 0.459, 14.398], [0.477, 1.61, 7.748], [4.698, 9.013, 7.153], [1.615, 8.083, 6.94], [3.342, 4.895, 13.04], [10.17, 5.801, 9.219], [4.222, 6.594, 6.434], [0.127, 4.224, 11.25], [7.758, 3.754, 10.675], [10.227, 4.294, 7.09], [6.672, 10.283, 8.468], [4.484, 9.065, 11.133], [4.099, 2.44, 12.505], [5.058, 1.201, 6.088], [8.645, 4.308, 13.005], [3.952, 9.093, 5.69], [9.997, 10.377, 9.59], [4.401, 7.62, 5.153], [2.312, 8.982, 5.731], [0.42, 6.954, 6.868], [1.48, 6.779, 12.868], [8.428, 6.353, 7.366], [4.278, 3.092, 9.46], [5.656, 6.439, 7.176], [0.789, 8.349, 10.836], [4.059, 3.789, 8.029], [3.338, 1.307, 11.58], [3.404, 1.84, 10.041], [7.175, 3.246, 9.232], [4.502, 2.638, 5.637], [7.608, 0.792, 7.569], [0.862, 3.185, 7.565], [8.03, 2.126, 8.44], [7.256, 7.624, 10.83], [10.116, 2.174, 12.879], [0.812, 4.933, 9.981], [9.959, 5.845, 7.607], [2.048, 3.235, 6.465], [8.589, 8.544, 10.918], [10.395, 0.1, 8.002], [6.874, 7.107, 9.367], [1.39, 3.783, 8.992], [3.802, 5.15, 5.833], [4.356, 9.522, 9.609], [4.244, 10.471, 11.927], [8.996, 0.065, 7.14], [0.766, 4.398, 13.76], [4.38, 4.026, 12.192], [0.916, 9.347, 7.741], [10.19, 3.774, 12.735], [5.791, 2.495, 9.589], [5.992, 8.497, 11.454], [6.688, 1.162, 6.253], [1.948, 6.0, 10.422], [2.917, 7.122, 7.349], [7.458, 6.295, 11.76], [3.472, 10.395, 21.76], [1.495, 3.36, 21.273], [8.136, 7.891, 18.769], [6.818, 0.196, 25.909], [7.603, 3.408, 20.159], [2.951, 0.676, 19.086], [8.748, 5.972, 24.269], [0.946, 8.33, 21.299], [5.967, 8.152, 17.035], [10.012, 3.932, 23.528], [8.279, 9.878, 16.662], [6.566, 9.886, 17.838], [6.887, 10.11, 21.097], [8.174, 5.249, 19.374], [9.563, 0.872, 19.95], [4.363, 4.854, 18.832], [0.224, 2.325, 22.558], [5.345, 5.773, 24.779], [9.088, 7.344, 22.077], [5.742, 2.4, 22.756], [3.505, 3.06, 18.524], [3.658, 9.364, 24.737], [5.142, 6.817, 21.46], [10.44, 5.852, 23.018], [7.684, 7.551, 23.563], [4.138, 2.585, 21.472], [5.493, 9.939, 19.62], [0.328, 10.18, 18.832], [6.73, 4.774, 25.753], [0.177, 7.21, 18.891], [0.45, 7.473, 24.033], [5.578, 9.815, 24.719], [9.624, 8.957, 17.798], [5.49, 1.002, 17.501], [7.492, 2.639, 23.819], [0.177, 5.632, 20.979], [6.683, 3.946, 21.771], [6.536, 8.274, 21.858], [2.07, 2.436, 23.654], [3.551, 7.592, 22.333], [2.822, 0.507, 23.481], [6.143, 7.843, 24.889], [7.976, 10.366, 19.227], [9.199, 6.748, 20.138], [6.177, 6.114, 22.992], [6.463, 0.228, 23.102], [4.704, 4.059, 23.756], [8.884, 10.021, 21.428], [3.591, 6.504, 25.281], [3.013, 3.93, 22.537], [0.08, 8.032, 16.362], [6.856, 6.498, 17.782], [8.626, 9.23, 24.18], [9.97, 0.764, 23.624], [5.267, 5.361, 17.134], [8.982, 2.36, 25.858], [5.665, 6.366, 19.579], [1.918, 5.598, 23.246], [4.538, 1.25, 24.305], [1.94, 6.686, 20.313], [3.616, 5.376, 20.937], [8.26, 0.888, 24.74], [5.879, 3.413, 19.069], [10.292, 9.29, 22.827], [8.384, 4.015, 24.954], [9.191, 2.442, 21.272], [0.778, 0.603, 21.381], [6.432, 1.577, 20.835], [2.541, 7.631, 24.037], [1.536, 9.562, 23.785], [4.734, 1.572, 19.396], [2.176, 9.885, 20.356], [5.176, 6.787, 14.646], [2.346, 5.915, 15.274], [2.936, 8.171, 19.551], [2.314, 5.438, 18.701], [8.218, 6.039, 16.452], [2.847, 8.91, 16.778], [1.37, 3.23, 19.092], [7.24, 1.012, 12.269], [7.569, 2.924, 16.362], [8.836, 2.333, 18.792], [8.813, 8.182, 14.323], [3.169, 2.289, 15.798], [0.112, 5.888, 16.883]]}, "structure_after_r2SCAN": {"cell_angstrom": [10.5, 10.5, 31.0], "elements": "Si O O Si Si Si Si O O Si Si O Si O O O O O O Si O O Si O O O O Si O Si O Si O O O O O O Si O O O Si O Si O Si Si O Si O Si Si O O Si O O O O O O O Si O Si O O O O O O O O O O Hf O O O O O O Hf Hf O Hf Hf Hf Hf O Hf O O Hf Hf Hf O O O O O O Hf Hf O O O O O O O Hf O O Hf O O O O O Hf O Hf O O O O O O O Hf O Hf O Hf Hf O O O Hf O Hf Hf Cs O O O O Cs Pb Cs Cs O Cs Cs Pb", "tags": "1110011111001010100011011001101010001010101110000111001010011011011101011112112112111111121112112111212211211121221112212111221212211211211122111111111111111", "positions_angstrom": [[0.514, 0.855, 13.023], [4.271, 4.31, 10.619], [3.356, 8.045, 11.463], [3.596, 3.694, 6.481], [5.059, 10.08, 8.301], [7.496, 4.691, 11.996], [2.092, 5.623, 13.856], [10.01, 10.324, 12.167], [1.84, 1.072, 12.055], [1.889, 7.353, 11.388], [6.963, 6.134, 8.068], [6.933, 4.547, 8.359], [9.979, 9.403, 10.848], [4.485, 0.013, 5.091], [6.026, 4.316, 12.631], [4.47, 0.942, 7.605], [0.741, 0.331, 14.46], [0.477, 1.61, 7.748], [4.698, 9.013, 7.153], [1.615, 8.083, 6.94], [3.449, 5.037, 13.044], [10.187, 5.802, 9.209], [4.222, 6.594, 6.434], [0.208, 4.263, 11.272], [7.789, 3.769, 10.682], [10.227, 4.294, 7.09], [6.672, 10.283, 8.468], [4.505, 9.125, 11.151], [4.079, 2.521, 12.562], [5.058, 1.201, 6.088], [8.732, 4.421, 13.023], [3.952, 9.093, 5.69], [9.992, 10.379, 9.562], [4.401, 7.62, 5.153], [2.312, 8.982, 5.731], [0.42, 6.954, 6.868], [1.508, 6.829, 12.862], [8.428, 6.353, 7.366], [4.285, 3.118, 9.496], [5.656, 6.439, 7.176], [0.76, 8.397, 10.858], [4.059, 3.789, 8.029], [3.358, 1.356, 11.668], [3.387, 1.896, 10.112], [7.185, 3.247, 9.262], [4.502, 2.638, 5.637], [7.608, 0.792, 7.569], [0.862, 3.185, 7.565], [8.03, 2.126, 8.44], [7.25, 7.63, 10.834], [10.172, 2.277, 12.94], [0.844, 4.962, 9.986], [9.959, 5.845, 7.607], [2.048, 3.235, 6.465], [8.589, 8.533, 10.891], [10.395, 0.1, 8.002], [6.876, 7.113, 9.355], [1.39, 3.783, 8.992], [3.802, 5.15, 5.833], [4.359, 9.557, 9.613], [4.276, 10.519, 11.951], [8.996, 0.065, 7.14], [0.863, 4.499, 13.789], [4.435, 4.077, 12.227], [0.916, 9.347, 7.741], [10.277, 3.864, 12.78], [5.789, 2.503, 9.566], [5.983, 8.489, 11.441], [6.688, 1.162, 6.253], [1.955, 6.067, 10.39], [2.917, 7.122, 7.349], [7.465, 6.298, 11.742], [3.747, 10.726, 22.375], [1.786, 3.805, 21.96], [8.335, 8.321, 19.379], [7.154, 0.521, 26.547], [7.96, 3.794, 20.861], [3.385, 0.904, 19.656], [9.084, 6.298, 24.906], [1.252, 8.714, 21.912], [6.156, 8.552, 17.618], [10.348, 4.257, 24.165], [8.475, 10.241, 17.177], [6.836, 10.264, 18.49], [7.296, 10.49, 21.744], [8.54, 5.648, 20.075], [9.933, 1.273, 20.508], [4.688, 5.15, 19.595], [0.544, 2.657, 23.188], [5.681, 6.098, 25.416], [9.439, 7.686, 22.734], [6.086, 2.738, 23.417], [3.742, 3.41, 19.29], [3.994, 9.689, 25.374], [5.515, 7.226, 22.099], [10.756, 6.176, 23.648], [8.02, 7.876, 24.2], [4.468, 2.898, 22.107], [5.862, 10.306, 20.303], [0.639, 10.601, 19.275], [7.066, 5.099, 26.39], [0.317, 7.646, 19.336], [0.786, 7.798, 24.67], [5.914, 10.14, 25.356], [9.868, 9.356, 18.32], [5.862, 1.393, 18.117], [7.828, 2.964, 24.457], [0.555, 6.102, 21.565], [7.042, 4.318, 22.449], [6.915, 8.643, 22.485], [2.406, 2.761, 24.291], [3.811, 7.899, 22.914], [3.158, 0.832, 24.119], [6.479, 8.168, 25.526], [8.334, 10.803, 19.787], [9.521, 7.206, 20.746], [6.484, 6.481, 23.626], [6.799, 0.553, 23.739], [5.04, 4.384, 24.393], [9.286, 10.332, 22.001], [3.927, 6.829, 25.918], [3.359, 4.248, 23.214], [0.311, 8.43, 16.871], [7.052, 6.958, 18.424], [8.962, 9.555, 24.818], [10.306, 1.089, 24.262], [5.483, 5.747, 17.85], [9.318, 2.685, 26.496], [6.002, 6.755, 20.226], [2.254, 5.924, 23.884], [4.874, 1.575, 24.943], [2.425, 7.076, 21.27], [4.088, 5.672, 21.681], [8.596, 1.213, 25.377], [6.226, 3.75, 19.744], [10.61, 9.605, 23.5], [8.72, 4.34, 25.591], [9.488, 2.769, 21.92], [1.124, 1.074, 21.857], [6.786, 1.945, 21.504], [2.877, 7.956, 24.674], [1.872, 9.888, 24.422], [5.042, 1.94, 20.105], [2.497, 10.258, 20.938], [5.479, 6.547, 15.168], [2.475, 6.088, 15.28], [3.286, 8.502, 20.27], [2.707, 5.909, 19.544], [8.394, 6.42, 17.05], [3.196, 8.256, 17.542], [1.568, 3.941, 19.798], [7.589, 0.839, 14.6], [7.736, 3.441, 17.226], [9.284, 2.808, 19.416], [9.699, 8.162, 14.474], [2.455, 1.631, 17.012], [0.142, 6.282, 17.463]]}, "run_times": ["melt and quench of 2 cells with the learned potential PET-MAD, 64 runs (157 atoms): 2,016 to 4,639 s each on 4 vCPUs (AMD EPYC, Intel Xeon).", "r²SCAN relaxation, 127 runs (157 atoms): 111 to 1,214 s each on 16 vCPUs (AMD EPYC, Intel Xeon).", "HSE06 single point, 4 runs (157 atoms): 427 to 659 s each on 16 vCPUs (AMD EPYC)."]}